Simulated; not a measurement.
{"formula": "ZnGa2Te3S", "space_group": "P1", "property": "electronic permittivity and Born charges", "method": {"name": "HSE06 perturbation theory, with the ions held, on the structure from r²SCAN+rVV10", "program": "dft", "known_error": "In our tests of HSE06 on 19 crystals without moments, the electronic permittivity was typically 2% from the measured one, and at worst 35% too low."}, "notes": ["The indices and the reflectance, at normal incidence, hold well below the gap and above the vibrations, and the polarisability is by Clausius and Mossotti's relation. A single permittivity is a mean over directions, and the single index and the reflectance follow from the mean electronic permittivity. The principal indices are listed lowest first, and the birefringence is their spread.", "Tensors have x along a and y in the plane of a and b, and a Born tensor is that of the atom at its site's listed position, with a row for each direction of the field. An element's sites are numbered in the structure's order.", "The structure's stability wasn't tested in HSE06.", "The values leave out spin–orbit coupling.", "The remaining notes are on the crystal's structure and ground state.", "The gap in r²SCAN+rVV10 is typically 20 to 30% too narrow, by our tests.", "With spin–orbit coupling a gap in r²SCAN+rVV10 is usually too narrow, so it needn't be nearer the real one than the gap without."], "caution": "Some of these results are doubtful; see the notes after them.", "structure": {"cell": {"a": 5.817, "b": 5.843, "c": 6.986, "alpha": 114.53, "beta": 113.03, "gamma": 91.38}, "sites": [["Zn", "1a", 0, 0, 0], ["Ga", "1a", 0.5345, 0.5364, 0.0028], ["Ga", "1a", 0.7601, 0.3014, 0.5267], ["Te", "1a", 0.147, 0.1331, 0.7376], ["Te", "1a", 0.3871, 0.8898, 0.2806], ["Te", "1a", 0.9236, 0.4291, 0.2779], ["S", "1a", 0.6452, 0.6459, 0.7617]], "relaxed_in": "r²SCAN+rVV10", "starting_structure": "a calculated one from the Open Quantum Materials Database"}, "values": {"electronic_permittivity": 7.81, "refractive_index": 2.8, "principal_refractive_indices": [2.734, 2.806, 2.845], "birefringence": 0.111, "reflectance_below_the_gap": 0.224, "electronic_polarisability_Å3_per_formula_unit": 32.1, "electronic_permittivity_tensor": [[7.83, 0.09, -0.19], [0.09, 7.72, 0.22], [-0.19, 0.22, 7.89]], "born_charges_e": [{"site": "Zn", "mean": 2.1, "tensor": [[2.15, -0.34, -0.01], [0.32, 2.28, 0.03], [-0.08, -0.1, 1.86]]}, {"site": "Ga1", "mean": 2.63, "tensor": [[2.73, 0.49, -0.02], [-0.56, 2.59, 0.02], [0.15, 0.07, 2.56]]}, {"site": "Ga2", "mean": 2.62, "tensor": [[2.42, -0.2, -0.03], [0.24, 2.44, 0], [0.06, 0.01, 2.99]]}, {"site": "Te1", "mean": -1.6, "tensor": [[-1.75, -0.43, -0.2], [-0.42, -1.47, 0.23], [-0.39, 0.47, -1.57]]}, {"site": "Te2", "mean": -1.57, "tensor": [[-1.43, 0.44, -0.7], [0.38, -1.75, -0.45], [-0.52, -0.31, -1.53]]}, {"site": "Te3", "mean": -1.65, "tensor": [[-1.55, 0.45, 0.33], [0.45, -1.74, 0.55], [0.16, 0.25, -1.67]]}, {"site": "S", "mean": -2.52, "tensor": [[-2.57, -0.42, 0.63], [-0.41, -2.35, -0.38], [0.61, -0.39, -2.65]]}]}, "ground_state": {"method": "r²SCAN+rVV10", "program": "dft", "energy_above_hull_meV_per_atom": 29, "magnetic_order": "none"}, "notes_on_the_results": {"notes": ["Where the gap without exact exchange is narrow or closed, as it is here, HSE06's electronic permittivity can be far off."]}, "run_times": {"this_property": ["HSE06 single point (7 atoms, 3×3×3 k-mesh): 13 s on 16 vCPUs (AMD EPYC).", "HSE06 DFPT permittivity and Born charges with their ground state (7 atoms, 3×3×3 k-mesh, 6×6×6 k-mesh for the field's response in a reduced basis, 8×8×8 k-mesh for the sum of the electric susceptibility, 2×2×2 k-mesh for the exact exchange in that response): 14 min on 32 vCPUs (AMD EPYC).", "Together these used 7.4 vCPU-hours."]}}